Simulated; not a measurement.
{"formula": "AsP", "space_group": "C2/m", "property": "effective masses", "method": {"name": "r²SCAN+rVV10 without spin–orbit coupling or phonons, as the bare bands' conductivity masses, averaged over each edge's carriers at 300 K", "program": "The DFT code and BoltzTraP2 26.3.1", "known_error": "Our tests don't cover masses that fail their checks, or that are from a gap under 0.1 eV."}, "caution": "Some of these results are doubtful; see the notes after them.", "structure": {"cell": {"a": 10.899, "b": 3.485, "c": 4.545, "beta": 88.06}, "sites": [["As", "4i", 0.1091, 0, 0.4023], ["P", "4i", 0.4018, 0, 0.9439]], "relaxed_in": "r²SCAN+rVV10", "starting_structure": "a calculated one from the Materials Project"}, "values": {"electron_mass_mₑ": null, "hole_mass_mₑ": null}, "ground_state": {"method": "r²SCAN+rVV10", "program": "dft", "energy_above_hull_meV_per_atom": 25, "magnetic_order": "none"}, "notes_on_the_results": {"notes": ["Carrier masses, by BoltzTraP2 on the DFT code's bands in r²SCAN+rVV10 without spin–orbit coupling, whose gap is 0.09 eV. They are averaged over the carriers in all of a band edge's valleys at 300 K, with one relaxation time. Below, k is in the reciprocal axes of the conventional cell. The figures in these notes are only a guide, and aren't given as values.", "Electrons, whose edge lies at the zone-boundary point k = (1, 0, 0): 0.098 mₑ at 12° from [10−1], 0.18 at 33° from [101] and 1.34 along b, with a harmonic mean of 0.18. Within the layers the mass runs from 0.14 mₑ along c to 1.34 along b, with a harmonic mean of 0.26. Their density-of-states mass, with all bands and valleys, is 0.24 mₑ. At the edge's own wavevector, the next band lies 1.31 eV higher. Among the states within 0.1 eV of the edge, that vertical distance falls to about 1.21 eV.", "Holes, whose edge lies at the zone-boundary point k = (1, 0, 0): 0.12 mₑ at 7° from the normal to the ab plane, 0.33 at 7° from a and 0.68 along b, with a harmonic mean of 0.23. Within the layers the mass runs from 0.12 mₑ along c to 0.68 along b, with a harmonic mean of 0.20. Their density-of-states mass, with all bands and valleys, is 0.25 mₑ. At the edge's own wavevector, the next band lies 1.59 eV lower. Among the states within 0.1 eV of the edge, that vertical distance falls to about 1.45 eV.", "With a gap under 0.1 eV the masses are unsure, since a slight error in the levels could close it, or change a light mass greatly.", "The remaining notes are on the crystal's structure and ground state.", "An estimate puts this formula's other structure higher. It rests on a stored DFT result in the DFT code's r²SCAN, shifted by a fit to the scale of the DFT code's r²SCAN+rVV10. Only the shift depends on a structure that a learned potential relaxed.", "In r²SCAN+rVV10, a gap as narrow as this crystal's is often half the real one, or less."]}, "run_times": {"this_property": ["r²SCAN+rVV10 single point with band energies, 2 runs (4 atoms, 540 k-points): 11 s (bands at 164 k-points) and 13 s (bands at 264 k-points) on 4 vCPUs (Intel Xeon).", "r²SCAN+rVV10 single point with band energies, 3 runs (4 atoms, 540 k-points): from 3 s (bands at 296 k-points) to 5 s (bands at 320 k-points) on 16 vCPUs, summing to 13 s.", "BoltzTraP2, band interpolation and Boltzmann transport (4 atoms, 2 bands, 692 irreducible k-points): 9 s on 4 vCPUs (AMD EPYC).", "Together these used 5.7 vCPU-minutes."]}}